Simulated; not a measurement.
{"step": "AlH2Cl* → AlH2* + Cl*", "face": "RuAl(110)", "about": "Part of a network of reactions for the thermal atomic layer deposition of RuAl on itself. The slab was cut from the crystal at rev-vdW-DF2's lattice (a = 2.993 Å), and is 6.3 Å thick, with its lowest 50% of atoms held and Al and Ru outermost. In rev-vdW-DF2 its surface energy is 42% above that of the lowest face that was tried, (100), at chemical potentials midway between those of the film's equilibria with its two neighbouring solids. In rev-vdW-DF2's tests of this slab with Cl, CO and an adatom, a finer k-mesh than the energies' moved an energy of adsorption by up to 0.007 eV (0.4%), a wider cell (where the site was the same) by 0.01 eV (0.6%), and more held layers by 0.05 eV (2.7%), where the percentages are of those energies' mean size. The clean slab has no moment in rev-vdW-DF2, but r²SCAN+rVV10 has a magnetic state that is 1 meV an atom lower, which isn't used.", "method": "Plane-wave PAW DFT in our DFT code. rev-vdW-DF2 made the structures and vibrations, from starts that learned potentials proposed, and r²SCAN+rVV10, optB88-vdW and RPBE are single points on those structures. optB88-vdW is close kin to rev-vdW-DF2, so their agreement shows little, and RPBE has no dispersion, so it binds large fragments too weakly. A star marks what is adsorbed. Each fragment is alone in its cell on a clean face, where a film that grows is crowded and rough. Energies are electronic, with no zero-point energy unless they say so. The slab is Al32Ru32, with its lowest 32 atoms held, in a cell of 1.01 nm² by 22.5 Å, with a dipole correction. Its k-mesh is 2×2 shifted for structures and 3×3 for energies, which are extrapolated from a Gaussian smearing of 0.2 eV. Each energy had a search for lower electronic states. rev-vdW-DF2's also tested for a magnet, and the other methods have spin only where it found one. Wavenumbers are with the slab held still, so by the reduced mass the stretch of a bond to one of its atoms is too low, by up to about half where that atom is much the lighter. Reactants and products are each at their lowest found, and apart, from runs that aren't among those timed here. Free molecules and solids were relaxed in rev-vdW-DF2 too, in cells and meshes of their own, and each method has one cutoff for them and the slab. Atoms count as bonded within 1.22 times the sum of their covalent radii plus 0.1 Å, and hollows of different stacking aren't told apart.", "search": "The learned potential PET-MAD began 18 scans and 40 guesses with the bonds half made, and refined the lowest, which it also tried at 24 other places. Another learned potential climbed from 32 copies of the lowest tops. DFT tried 3 of the lowest paths, and a lower one may exist. Moves between sites and conformers are taken to be faster than the step. One calculator jumped between all these structures, which is the likely cause of any warning on its trajectory's energy.", "known_errors": ["Against 15 barriers of small molecules on Ru, Rh, Ir and NiAl, derived from measurements (three are those of functionals that match molecular beams, one of them RPBE), the mean absolute error was 0.41 eV (46% of the mean size) in rev-vdW-DF2, 0.50 (55%) in r²SCAN+rVV10, 0.35 (39%) in optB88-vdW and 0.16 (18%) in RPBE. On average rev-vdW-DF2 put the 7 from the gas 0.56 eV (77%) too low, the 5 splittings on the surface 0.29 eV (31%) too low and the 3 recombinations 0.28 eV (22%) too high. In rev-vdW-DF2, 29 differences between them of over 0.2 eV (0.87 on average) were 58% off, and 86% had the right sign. So rev-vdW-DF2 missed our pass mark (0.2 eV and 25%, with differences under 50% off and 85% right in sign). RPBE met it. Trends between faces are barely tested. No measured case had a halogen, a precursor or a large ligand, or was on Mo or a silicide.", "In all 26 whole reactions that were checked against tabulated enthalpies (of metal halides, carbonyls and RuO₄), all four methods put the way from the gaseous precursor to the film too far uphill, by a mean 1.6 to 1.9 eV a molecule (47% to 57% of the mean size). Their spread doesn't show this error, and how it's shared among the steps is unknown.", "A random 162 steps were searched again on PET-MAD alone, about three times as hard and from another seed. In rev-vdW-DF2 its top was over 0.1 eV lower (about 14% of a typical barrier) in 24, and that much higher in 11. Only 10 of the lower ones were converged saddles that lead to the products, and those were at most 0.5 eV lower.", "As a test of the program alone, VASP made r²SCAN+rVV10 single points on the same structures for 1099 steps of smaller fragments without spin. Its barriers differed from our DFT code's by a mean 0.004 eV (0.6% of their mean size), and by at most 0.03."], "outcome": "The top is a saddle that was converged on DFT's forces, with a negative curvature along its mode. DFT relaxations from its two sides gave the structures before and after it. Those could stop at 0.05 eV/Å, so either may be a shelf and no true minimum.", "top_above_the_reactants_eV": {"rev-vdW-DF2": 1.02, "r²SCAN+rVV10": 1.16, "optB88-vdW": 0.99, "RPBE": 1.24, "range": "0.25 eV, 23% of their mean size (0.17 eV without RPBE)"}, "top_above_the_free_molecule_eV": {"rev-vdW-DF2": -2.81, "r²SCAN+rVV10": -3.18, "optB88-vdW": -2.67, "RPBE": -2.04, "range": "1.14 eV, 43% of their mean size (0.51 eV without RPBE)", "signs": "agree"}, "reaction_energy_eV": {"rev-vdW-DF2": 0.78, "r²SCAN+rVV10": 0.89, "optB88-vdW": 0.77, "RPBE": 1.07, "range": "0.30 eV, 34% of their mean size (0.12 eV without RPBE)", "signs": "agree"}, "rates": {"about": "By transition-state theory, at kT/h over the highest in free energy of the top and the two sides, with no tunnelling, diffusion or count of equivalent paths. Where two fragments meet, a constant is per site, and is to be multiplied by both coverages. The adsorbate's atoms vibrate harmonically on a rigid slab, with imaginary modes and those under 50 cm⁻¹ raised to that, which understates the entropy of what is loosely bound.", "°C": [200, 300, 400], "forward": {"rev-vdW-DF2_zero_point_change_to_the_top_eV": 0.0, "rev-vdW-DF2_prefactor_over_the_top_at_300_°C_per_s": "1.9e+12", "log10_rate_constant_per_s": {"rev-vdW-DF2": [1.4, 3.3, 4.7], "r²SCAN+rVV10": [-0.1, 2.1, 3.6], "optB88-vdW": [1.8, 3.6, 4.9], "RPBE": [-0.9, 1.4, 3.0], "range": [2.7, 2.2, 1.9], "range_without_RPBE": [1.9, 1.5, 1.3]}}, "backward": {"rev-vdW-DF2_zero_point_change_to_the_top_eV": -0.01, "rev-vdW-DF2_prefactor_over_the_top_at_300_°C_per_s": "5.5e+12", "log10_rate_constant_per_s": {"rev-vdW-DF2": [10.2, 10.7, 11.0], "r²SCAN+rVV10": [9.8, 10.3, 10.7], "optB88-vdW": [10.5, 10.9, 11.2], "RPBE": [10.9, 11.3, 11.5], "range": [1.1, 1.0, 0.8], "range_without_RPBE": [0.7, 0.6, 0.5]}}, "from_the_gas": {"about": "Of an ideal gas that is trapped at every collision, and then either leaves or takes this step, on 15 sites a nm².", "collisions_per_site_and_s_at_10_Pa": [10000.0, 9100.0, 8400.0], "log10_chance_per_collision": {"rev-vdW-DF2": [0.0, 0.0, 0.0], "r²SCAN+rVV10": [0.0, 0.0, 0.0], "optB88-vdW": [0.0, 0.0, 0.0], "RPBE": [0.0, 0.0, 0.0], "range": [0.0, 0.0, 0.0], "range_without_RPBE": [0.0, 0.0, 0.0]}}}, "in_rev-vdW-DF2": {"apart": {"AlH2Cl*": "Al to 2 Al and 2 Ru; H to 1 Ru (×2)", "AlH2*": "Al to 2 Al and 2 Ru; H to 1 Ru", "Cl*": "Cl to 1 Al and 2 Ru"}, "along_the_path": {"before": {"eV_against_the_top_on_the_structures_mesh": -0.09, "parting_Al1–Cl2_Å": 2.26, "bonded": "Al to 1 Al and 2 Ru; Cl to 1 Ru; H to 1 Ru"}, "top": {"eV_against_the_top_on_the_structures_mesh": 0.0, "parting_Al1–Cl2_Å": 2.63, "bonded": "Al to 2 Al and 2 Ru; Cl to 1 Al and 1 Ru; H to 1 Ru"}, "after": {"eV_against_the_top_on_the_structures_mesh": -0.25, "parting_Al1–Cl2_Å": 3.29, "bonded": "Al to 2 Al and 2 Ru; Cl to 1 Al and 2 Ru; H to 1 Ru"}}, "at_the_top": {"bonds_to_the_slab_Å": {"Al1–Ru(s)": [2.43, 2.54], "Al1–Al(s)": [2.85, 3.06], "Cl2–Al(s)": [2.52], "Cl2–Ru(s)": [2.55], "H3–Ru(s)": [1.67]}, "own_bonds_Å": {"Al1–Cl2": 2.63, "Al1–H3": 2.0, "Al1–H4": 1.58}, "bader_charge_e": 0.17, "bader_charges_e": {"Al1": 1.89, "Cl2": -0.71, "H3": -0.33, "H4": -0.68}, "work_function_eV": {"clean": 4.91, "with_it": 5.08}, "d_band_centre_of_the_bonded_atoms_when_clean_eV": -0.83, "largest_move_of_a_slab_atom_Å": 0.15, "wavenumbers_cm-1": "53i 65 124 182 222 242 311 419 546 626 1769 1900", "structure_Å": "Al1 0.00 0.00 2.02; Cl2 0.21 2.62 2.21; H3 -1.28 -1.50 1.70; H4 0.28 -0.15 3.57; Al(s) -1.80 1.34 -0.06; Al(s) 1.64 -1.07 -0.05; Ru(s) -1.00 -1.12 0.10; Ru(s) 0.88 1.39 0.08; Al(s) -0.14 3.83 0.03"}}, "notes": ["No barrier was sought between the gas and its adsorbed state."], "run_times": ["a search for a fragment's poses with the learned potential PET-MAD (68 atoms): 158 s on 16 vCPUs (Intel Xeon).", "a search for a step's saddles with the learned potential PET-MAD (68 atoms): 548 s on 16 vCPUs (Intel Xeon).", "rev-vdW-DF2 search for a saddle and its ends in our DFT code, with the learned potential PET-MAD choosing the steps, 2 runs (68 atoms): 179 to 732 s each on 16 vCPUs (AMD EPYC, Intel Xeon).", "rev-vdW-DF2 relaxation of a slab in our DFT code (64 atoms): 22 s on 16 vCPUs (AMD EPYC).", "rev-vdW-DF2 single point on a slab in our DFT code, with a search for lower electronic states, 3 runs (64 to 68 atoms): 40 to 566 s each on 16 vCPUs (AMD EPYC, Intel Xeon).", "r²SCAN+rVV10 single point on a slab in our DFT code, with a search for lower electronic states, 2 runs (64 to 68 atoms): 60 to 120 s each on 16 vCPUs (AMD EPYC).", "optB88-vdW single point on a slab in our DFT code, with a search for lower electronic states, 2 runs (64 to 68 atoms): 28 to 61 s each on 16 vCPUs (AMD EPYC, Intel Xeon).", "RPBE single point on a slab in our DFT code, with a search for lower electronic states, 2 runs (64 to 68 atoms): 22 to 37 s each on 16 vCPUs (AMD EPYC, Intel Xeon).", "searches for saddles and their ends with a learned potential, and not DFT (68 atoms): 20 s on one shared H100.", "rev-vdW-DF2 force constants of an adsorbate by finite differences in our DFT code (68 atoms): 204 s on 16 vCPUs (AMD EPYC)."]}